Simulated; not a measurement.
{"kind": "the pinning of a ferroelectric domain wall by a point defect", "material": "ZrO₂", "phase": "the polar orthorhombic phase (Pca2₁), with its long axis a, its polar and spacer layers of oxygen stacked along b, and its polar axis c. Its non-polar parent is taken as the cubic fluorite", "condition": "on its own relaxed lattice", "wall": "180° wall on (100), with the tetragonal pattern kept and the polar layers in register", "domains": "B is A under the operation (−a,b,−c) about a cation's site of the cubic fluorite. The tetragonal pattern is the oxygen columns' alternating shift along a.", "route": "As the wall moves, each oxygen stays within its own tetrahedron of cations.", "defect": "Al in place of Zr paired with a vacancy of O, with a charge of +1", "site": "at (0, 0, 0) and (0.25, −0.25, 0.25) of the non-polar parent's cell. The oxygen's site has 3 cation neighbours in A and 3 in B", "method": "Plane-wave PAW DFT at 0 K, with no applied field and no zero-point energy, in our DFT code, whose builds are named with the runs below. The main method is r²SCAN+rVV10, on whose forces the structures were relaxed. The periodic cell has 192 sites and two walls, and is 42 Å long. Its vectors are held at the clean cell's, midway through a step. The defect repeats every 7.2 Å along the wall, one to 51 Å², and every energy is for that area. A uniform background balances its charge, with no correction. Its images make a charged sheet, whose field can attract a wall that is more polarisable than a domain. One wall was put at 6 places, 2.6 Å apart. At each, the defect began on its own site, wherever the switching had carried that, and its diffusion wasn't searched. Deep in a domain the defect lies 12.5 Å or more from either wall. Each time DFT relaxed it, the learned potential PET-MAD then relaxed 11 shaken copies, and DFT tried the lowest other forms that it found, and those from the wall's other places, if any. PET-MAD also relaxed up to 23 starts each time with one nearby oxygen moved by about 1 Å. DFT tried up to three low forms from those, and any like forms from the other places, short of a hop, which lowered none of the structures. Switching carries one part of the defect along, and a wall that leaves it behind wasn't calculated. A wall's stated distance leaves out any slide or lean of under a fifth of a step. At its lowest place, the host's moves and any empty site count from a clean cell whose wall lies only about there, which can shift them by 0.1 Å or more. A climbing elastic band joins each place to the next. It began on the clean wall's path, and on another too where PET-MAD found a lower one from other orders of the moving rows. The values in r²SCAN, PBEsol, LDA and HSE06 are single points on the main method's structures, stretched to each one's own lattice, which tend to agree better than separate relaxations would. Our DFT code's energies are on a shifted 2×2×1 k-mesh, at a cutoff of 540 eV (510 in HSE06). Its search for lower electronic states was on for each of those points, which were closed shells, without spin.", "numerical_checks": "For 55 cases in AlN, GaN and ZnO, a cell of 1.5 or 2 times the area, with longer columns, changed 54 bindings by 0.012 eV on average (7% of their mean size, and 0.15 eV at most, though some under 0.04 eV rose by half or more), and one by 0.22 eV, or 46% (GaN's N vacancy with a charge of +3, which took another form in the wider cell). But the barrier through the defect, less the clean wall's, fell in 46 of the 47 that have one, on average by about 100% of its mean size, and in nine enough to change its sign. For three defects in PbTiO₃, at 2.25 times the area, those two changes were 27% and 87%. For six at HfO₂'s Pbca wall, at twice the area, they were 7% and 104%, and for a charged vacancy the second changed sign. At another of HfO₂'s (010) walls three bindings fell by 8 to 38%, most for a charged vacancy that had held the wall partway through a step. So barriers, and such bindings, hold only for the cell that is named. Other walls of fluorites, and the niobates, hadn't been compared so. In 16 cases VASP's bindings on the same structures differed by 4% on average. Three times as many shaken copies changed none of 15 defects in AlN, HfO₂ and PbTiO₃ by over 1 meV, but shakes can miss a lower form altogether. Only fluorites can have had such starts, and the method says if they did. ", "series": ["The 180° wall on (100), with the tetragonal pattern kept and the polar layers in register, moving so that each oxygen stays within its own tetrahedron of cations, in ZrO₂, on its own relaxed lattice, with a defect at (0, 0, 0) and (0.25, −0.25, 0.25) of the non-polar parent's cell, in a supercell of 192 sites, changing the defect", "The 180° wall on (100), with the tetragonal pattern kept and the polar layers in register, moving so that each oxygen stays within its own tetrahedron of cations, with Al in place of a cation paired with a vacancy of O, with a charge of +1, at (0, 0, 0) and (0.25, −0.25, 0.25) of the non-polar parent's cell, in a supercell of 192 sites, changing the crystal"], "lab_check": "No measured wall energy, barrier or binding energy was found for HfO₂ or ZrO₂, so these values are unchecked. Of the first twelve 180° walls calculated in Hf₀.₅Zr₀.₅O₂, the main method's lowest is the one that is locally Pbca, which is the one that has been imaged (PMC8814215). That is a weak test, since earlier calculations agree. A preprint's line scans find more La at two of HfO₂'s walls than in the domains (arXiv:2603.15041), and our mark, set beforehand, was that La paired with a vacancy binds by over 0.05 eV at more than half of the walls. It does so at four of the six that were calculated, one of them by only 0.07 eV, and the other two give no binding, since the vacancy hops. That too is weak, as it tests only a sign, and our rule for telling a hop was settled after those runs.", "doubts": ["A free wall's step shifts one domain by 0.6 Å against the other. The fixed cell hinders that, which favours places midway through a step.", "Some of these results are doubtful; see the notes after them."], "frame": "The wall lies in the xy plane, with the domain A above it and B below, and a step moves it upwards, so that B grows. From the non-polar parent, A's cations are shifted against its anions towards +x, and B's towards −x, and at a 90° wall both towards +z as well. A row is a line of atoms along x.", "meanings": "The binding energy is how far the lowest of the wall's places lies below the defect deep in the domain that it prefers. It's about zero or negative for a defect that repels the wall. It's counted from the named site, and another may be far lower even in a domain. The highest climb is the largest rise from any place to a later one as the wall passes, where steps beyond those calculated are taken to have the clean barrier.", "binding_energy_eV": {"r²SCAN+rVV10": 0.222, "r²SCAN": 0.171, "PBEsol": 0.184, "LDA": 0.243, "HSE06": 0.149}, "energy_deep_in_B_less_that_deep_in_A_eV": {"r²SCAN+rVV10": 0.284, "r²SCAN": 0.195, "PBEsol": 0.228, "LDA": 0.315, "HSE06": 0.123}, "clean_wall's_barrier_eV": {"r²SCAN+rVV10": 0.171, "r²SCAN": 0.182, "PBEsol": 0.198, "LDA": 0.186, "HSE06": 0.21}, "highest_climb_to_pass_the_defect_upwards_and_downwards_eV": {"r²SCAN+rVV10": [0.676, 0.392], "r²SCAN": [0.548, 0.353], "PBEsol": [0.611, 0.383], "LDA": [0.744, 0.429], "HSE06": [0.482, 0.359]}, "agreement": "The methods agree on the sign of the defect's binding energy to the wall, and span 39% of the largest value. The methods agree on the sign of the highest climb to pass the defect, in the harder direction, less the clean wall's barrier, and span 51% of the largest value.", "as_the_wall_passes": {"states": ["defect deep in A", "wall 7.3 Å below the pair's middle", "top of band 1", "wall 4.6 Å below the pair's middle", "top of band 2", "wall 2.0 Å below the pair's middle", "defect deep in B"], "energies_eV": {"r²SCAN+rVV10": [0.0, -0.034, 0.066, -0.114, -0.084, -0.222, 0.284], "r²SCAN": [0.0, -0.032, 0.098, -0.084, -0.027, -0.171, 0.195], "PBEsol": [0.0, -0.019, 0.125, -0.073, -0.017, -0.184, 0.228], "LDA": [0.0, -0.022, 0.076, -0.117, -0.104, -0.243, 0.315], "HSE06": [0.0, -0.03, 0.133, -0.071, 0.011, -0.149, 0.123]}}, "in_r²SCAN+rVV10": {"clean_wall_energy_mJ_per_m2": 215, "single_domain": {"lattice_Å": {"a": 5.271, "b": 5.06, "c": 5.083}, "change_of_polarisation_as_the_wall_passes_by_Berry_phases_µC_per_cm2": 107.4}, "deep_in_A": {"Al in place of Zr": {"distances_to_the_nearest_counter_ions_Å": [1.81, 1.86, 1.86, 1.9, 2.18, 2.61, 2.95, 3.41], "Bader_charge": 2.59}, "a vacancy of O": {"distances_of_the_nearest_counter_ions_from_the_empty_site_Å": [2.13, 2.2, 2.36, 3.27]}, "from_the_first_part_to_the_second_Å": [0.77, -0.94, 2.02], "furthest_move_of_a_host_atom": "O, by 0.74 Å"}, "deep_in_B": {"Al in place of Zr": {"distances_to_the_nearest_counter_ions_Å": [1.81, 1.84, 1.84, 1.86, 2.26, 2.66, 2.82, 3.72], "Bader_charge": 2.59}, "a vacancy of O": {"distances_of_the_nearest_counter_ions_from_the_empty_site_Å": [2.17, 2.32, 2.57, 3.01]}, "from_the_first_part_to_the_second_Å": [1.53, -1.66, 1.99], "furthest_move_of_a_host_atom": "O, by 0.85 Å"}, "at_the_lowest_of_the_wall's_places": {"Al in place of Zr": {"distances_to_the_nearest_counter_ions_Å": [1.81, 1.85, 1.85, 1.87, 2.3, 2.52, 2.76, 3.75], "Bader_charge": 2.59}, "a vacancy of O": {"distances_of_the_nearest_counter_ions_from_the_empty_site_Å": [2.07, 2.18, 2.29, 3.17]}, "from_the_first_part_to_the_second_Å": [0.87, -0.97, 1.88], "furthest_move_of_a_host_atom": "O, by 0.68 Å"}}, "from_the_last_filled_level_to_the_first_empty_one_on_the_k-mesh_deep_in_A_deep_in_B_and_at_the_lowest_place_eV": {"about": "The charged sheet bends the bands across this cell, which can narrow these by 1 eV or more, and in a squat cell its images can widen them. So they're neither the crystal's gap nor a lone defect's level.", "r²SCAN+rVV10": [3.48, 3.38, 3.45], "HSE06": [4.53, 4.44, 4.51], "with_the_walls_and_no_defect": {"r²SCAN+rVV10": 4.37, "HSE06": 5.52}}, "structure_in_r²SCAN+rVV10": {"about": "The atoms within 3.9 Å of the first-named part of the defect at the lowest of the wall's places, in Å from it.", "atoms": ["Al 0.000 0.000 0.000", "O 1.186 -1.167 -0.718", "O 1.042 0.827 1.282", "O -1.069 -1.138 0.998", "O -1.227 0.911 -1.079", "O 1.258 1.332 -1.383", "O -1.451 1.455 1.458", "O -1.467 -1.634 -1.673", "Zr 2.280 -0.166 -2.405", "Zr -2.486 2.398 -0.166", "Zr -2.470 0.001 2.453", "Zr -0.185 2.180 -2.723", "Zr 0.033 2.322 2.684", "Zr -2.483 -2.572 -0.106", "Zr 2.600 2.489 -0.106", "Zr 2.566 -0.003 2.591", "Zr -2.747 -0.199 -2.490", "Zr 2.596 -2.662 -0.166", "O 3.468 -1.076 0.920", "Zr -0.126 -2.709 2.737"]}, "notes_on_the_results": {"doubts": ["Deep in B the defect shifted 1 of the rows beside it by over a third of a reversal.", "From 3 of its places all or part of the flat wall leant or moved, as it relaxed or in the search for lower forms.", "The clean barrier in this cell is 16% below that of the same wall in its narrowest cell, for equal areas.", "The wall rested on only one side of the defect, so no band passes it, and the highest climb is only an estimate from the clean barrier."]}, "run_times": ["r²SCAN+rVV10 relaxation of the unit cell in our DFT code, with starts or steps proposed by the learned potential PET-MAD, and its Berry phases (12 atoms): 42 s on 8 vCPUs (AMD EPYC).", "r²SCAN+rVV10 relaxations and elastic bands of a clean wall in our DFT code, with starts or steps proposed by the learned potential PET-MAD and a rough term for long-range fields (96 atoms): 1,447 s on 16 vCPUs (Intel Xeon).", "r²SCAN+rVV10 single points in our DFT code, with a search for lower electronic states, 3 runs (96 to 192 atoms): 951 to 1,190 s each on 16 vCPUs (Intel Xeon).", "r²SCAN+rVV10 relaxations and elastic bands of the clean wall in the defect's cell, in our DFT code, with starts or steps proposed by the learned potential PET-MAD (192 atoms): 2,774 s on 32 vCPUs (Intel Xeon).", "r²SCAN+rVV10 relaxations of the defect with the wall at one place, in our DFT code, with starts or steps proposed by the learned potential PET-MAD, 8 runs (191 atoms): 323 to 1,282 s each on 16 vCPUs (AMD EPYC, Intel Xeon).", "r²SCAN+rVV10 relaxations in our DFT code, where the defect's forms at the wall's places differed, from each other's, 2 runs (191 atoms): 958 to 1,057 s each on 16 vCPUs (AMD EPYC).", "a search by the learned potential PET-MAD for forms of the defect with one anion moved far, and r²SCAN+rVV10 relaxations in our DFT code of any low ones, 8 runs: 227 to 438 s each on 16 vCPUs (AMD EPYC, Intel Xeon).", "r²SCAN+rVV10 elastic bands of one step of the wall, in our DFT code, with starts or steps proposed by the learned potential PET-MAD, 2 runs (191 atoms): 1,199 to 1,306 s each on 16 vCPUs (Intel Xeon).", "r²SCAN relaxation of the unit cell in our DFT code, with starts or steps proposed by the learned potential PET-MAD, and its Berry phases (12 atoms): 49 s on 8 vCPUs (AMD EPYC).", "r²SCAN single points in our DFT code, with a search for lower electronic states, 2 runs (191 to 192 atoms): 1,178 to 1,492 s each on 16 vCPUs (AMD EPYC, Intel Xeon).", "PBEsol relaxation of the unit cell in our DFT code, with starts or steps proposed by the learned potential PET-MAD, and its Berry phases (12 atoms): 51 s on 8 vCPUs (AMD EPYC).", "PBEsol single points in our DFT code, with a search for lower electronic states, 2 runs (191 to 192 atoms): 254 to 375 s each on 16 vCPUs (Intel Xeon).", "LDA relaxation of the unit cell in our DFT code, with starts or steps proposed by the learned potential PET-MAD, and its Berry phases (12 atoms): 42 s on 8 vCPUs (AMD EPYC).", "LDA single points in our DFT code, with a search for lower electronic states, 2 runs (191 to 192 atoms): 199 to 853 s each on 16 vCPUs (AMD EPYC, Intel Xeon).", "HSE06 relaxation of the unit cell in our DFT code, with starts or steps proposed by the learned potential PET-MAD (12 atoms): 51 s on 8 vCPUs (AMD EPYC).", "HSE06 single points in our DFT code, with a search for lower electronic states, 2 runs (191 to 192 atoms): 2,935 to 7,090 s each on 32 vCPUs (AMD EPYC, Intel Xeon)."]}